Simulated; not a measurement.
{"formula": "LiH2PO2", "space_group": "C2/m", "property": "electric field gradients and quadrupole couplings", "method": {"name": "r²SCAN+rVV10", "program": "dft", "known_error": "In our tests on 74 crystals, 83 quadrupole couplings of various elements lay typically 10% from the measured ones, and within 25% four times in five, though small ones can be far off."}, "notes": ["The gradients are for atoms at rest. Vzz is the tensor's principal value of largest size. A coupling is the size of eQVzz/h, for the isotope's tabulated quadrupole moment Q (Stone, IAEA, INDC(NDS)-0833, 2021). A site's number counts its element's sites in the structure's order.", "Our tests had no ²H. Where water or a CH₃, NH₃ or NH₄ group turns, a measured coupling is an average, and can be far smaller.", "The remaining notes are on the crystal's structure and ground state.", "The gap in r²SCAN+rVV10 is typically 20 to 30% too narrow, by our tests."], "structure": {"cell": {"a": 9.424, "b": 5.246, "c": 6.294, "beta": 110.16}, "sites": [["Li", "4g", 0, 0.2502, 0], ["H", "8j", 0.1462, 0.2115, 0.5696], ["P", "4i", 0.1872, 0, 0.7172], ["O", "4i", 0.0892, 0, 0.8628], ["O", "4i", 0.3567, 0, 0.8311]], "relaxed_in": "r²SCAN+rVV10", "starting_structure": "a measured one from the Crystallography Open Database"}, "values": {"sites": {"Li": {"Vzz_1e21_V_per_m2": 0.066, "asymmetry": 0.42, "Vzz_axis": "at 61° to its shortest bond (to O)", "isotope": "7Li", "quadrupole_coupling_size_MHz": 0.064, "highest_NQR_line_MHz": 0.033}, "H": {"Vzz_1e21_V_per_m2": 1.6, "asymmetry": 0.01, "isotope": "2H", "quadrupole_coupling_size_MHz": 0.111, "highest_NQR_line_MHz": 0.083}, "P": {"Vzz_1e21_V_per_m2": 0.68, "asymmetry": 0.23}, "O1": {"Vzz_1e21_V_per_m2": 7.8, "asymmetry": 0.19, "isotope": "17O", "quadrupole_coupling_size_MHz": 4.83, "highest_NQR_line_MHz": 1.44}, "O2": {"Vzz_1e21_V_per_m2": 7.81, "asymmetry": 0.16, "isotope": "17O", "quadrupole_coupling_size_MHz": 4.84, "highest_NQR_line_MHz": 1.44}}}, "ground_state": {"method": "r²SCAN+rVV10", "program": "dft", "energy_above_hull_meV_per_atom": 55, "magnetic_order": "none"}, "notes_on_the_results": {"notes": ["The remaining notes are on the crystal's structure and ground state.", "Its volume ends 5% smaller than in the measured structure from which it began. The calculation leaves out thermal and zero-point expansion."]}, "run_times": {"this_property": ["r²SCAN+rVV10 single point with electric field gradients (12 atoms, 280 k-points): 5 s on 16 vCPUs (AMD EPYC)."]}}